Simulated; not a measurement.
{"formula": "MgPd6Cu5", "space_group": "Cmmm", "property": "relaxed structure and formation energy", "method": {"name": "r²SCAN", "program": "dft", "known_error": "On alloys and other crystals with few anions or none in our tests, it missed measured formation enthalpies by 0.05 eV per atom and volumes by 1.5% on average. Its competing phases and elements may have used any of our builds. Put on one zero, their energies agreed within 0.13 meV per atom in nine of ten, but about one magnetic run in fifty ended in another state."}, "notes": ["A learned potential took the relaxation's first steps, and DFT finished it. No distortion of lower symmetry was looked for, except any that an order of spins or orbitals brings, so the crystal may be unstable against one.", "The hull is built from a list of measured and predicted phases of these elements, in the same method. Most of those were relaxed by a learned potential and then loosely by DFT, which in a few left the potential's cell as it was.", "In our tests the cohesive energies of 22 transition metals missed by 0.4 eV per atom on average, and a compound carries its elements' errors in proportion.", "The states at the Fermi level are averaged over about 0.1 eV.", "A label such as Pd1 counts that element's sites, in the structure's order.", "The formation energy is relative to hcp Mg, fcc Pd (ferromagnetic in r²SCAN, unlike the real metal; the moments lower that metal by about 10 meV per Pd atom) and fcc Cu.", "Our list of phases has no other structure of this formula, so none was compared."], "values": {"formation_energy_eV_per_atom": -0.258, "energy_above_hull_meV_per_atom": 0, "cohesive_energy_eV_per_atom": 4.07, "band_gap_eV": 0.0, "states_at_fermi_level_per_eV_per_atom": 0.24, "unenhanced_sommerfeld_coefficient_mJ_per_K2_per_mol_of_atoms": 0.56, "density_g_per_cm3": 10.03, "volume_Å3_per_atom": 13.53, "magnetic_order": "none", "dimensions_of_bonding": 3, "is_polar": false, "nearest_neighbours_Å": {"Pd–Cu": 2.56, "Mg–Pd": 2.62}, "neighbours": {"Mg": "8 Pd (4 at 2.62 and 4 at 2.64 Å) and 6 Cu (4 at 3.00 and 2 at 3.01 Å)", "Pd1": "6 Cu (2 at 2.56, 2 at 2.58 and 2 at 2.62 Å), 2 Mg at 2.62 Å and 6 Pd (1 at 2.95, 4 at 3.02 and 1 at 3.06 Å)", "Pd2": "7 Cu (2 at 2.58, 2 at 2.59 and 3 at 2.61 Å), 1 Mg at 2.64 Å and 6 Pd at 2.95 to 3.05 Å", "Cu1": "8 Pd (4 at 2.58 and 4 at 2.61 Å), 4 Cu at 2.98 Å and 2 Mg at 3.01 Å", "Cu2": "8 Pd (2 at 2.58, 4 at 2.61 and 2 at 2.62 Å), 4 Cu (2 at 2.99 and 2 at 3.01 Å) and 2 Mg at 3.00 Å", "Cu3": "8 Pd (2 at 2.56, 2 at 2.58 and 4 at 2.59 Å) and 6 Cu (2 at 2.98, 2 at 3.01 and 2 at 3.04 Å)"}, "lowest_mixture_of_other_formulas": [{"formula": "MgPd4Cu3", "space_group": "P4/mmm", "share_of_atoms": 0.667, "formation_energy_eV_per_atom": -0.315, "structure_is_from": "Alexandria"}, {"formula": "PdCu", "space_group": "Pm-3m", "share_of_atoms": 0.333, "formation_energy_eV_per_atom": -0.124, "structure_is_from": "the Materials Project"}], "energy_above_that_mixture_meV_per_atom": -7}, "structure": {"cell": {"a": 4.242, "b": 12.726, "c": 6.014}, "sites": [["Mg", "2a", 0, 0, 0], ["Pd", "4l", 0, 0.5, 0.2546], ["Pd", "8n", 0, 0.1692, 0.2535], ["Cu", "2d", 0, 0, 0.5], ["Cu", "4i", 0, 0.3328, 0], ["Cu", "4j", 0, 0.3355, 0.5]], "relaxed_in": "r²SCAN", "before_relaxation": {"source": "a calculated one from the Open Quantum Materials Database", "space_group": "Cmmm", "cell": {"a": 4.284, "b": 12.854, "c": 6.09}, "sites": [["Mg", "2a", 0, 0, 0], ["Pd", "4l", 0, 0.5, 0.2533], ["Pd", "8n", 0, 0.1692, 0.2527], ["Cu", "2d", 0, 0, 0.5], ["Cu", "4i", 0, 0.3327, 0], ["Cu", "4j", 0, 0.3352, 0.5]]}}, "notes_on_the_results": {"notes": ["The relaxed crystal is itself among the listed phases, one from OQMD.", "No lower state came from starting with parallel spins."]}, "run_times": {"relaxation_and_ground_state": ["The learned potential PET-MAD, first guess at the structure, which DFT may not use (12 atoms): 11 s on 4 vCPUs (AMD EPYC).", "r²SCAN single point, 5 runs (12 atoms): from 13 s (192 k-points, light settings) to 30 s (540 k-points) on 4 vCPUs (AMD EPYC), summing to 1.8 min.", "r²SCAN relaxation (12 atoms, 216 k-points, 5 steps): 12 s on 16 vCPUs (AMD EPYC).", "r²SCAN single point with band energies (12 atoms, 270 k-points, bands at 220 k-points): 13 s on 16 vCPUs (AMD EPYC).", "Together these used 15 vCPU-minutes."]}}